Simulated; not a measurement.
{"material": "amorphous SiO₂/largely crystalline HfO₂ with an oxide layer of 75% Mo and 25% Ge", "family": "dipole layers between amorphous silica and largely crystalline hafnia", "design": {"dopant": "Ge", "codopant": "Mo", "share": 75}, "added_cations_1e14_per_cm2": {"Ge": 1.81, "Mo": 5.44}, "method": "Learned potentials made this structure. NEP89 quenched the two films, and PET-MAD relaxed them, and then, with every mass set to 25 u, melted the middle of the stack at 5000 K, held it at 3200 K for 4.5 ps, cooled it to 1400 K in 9 ps and then to 100 K, and relaxed it. r²SCAN at 500 eV (PAW, Γ point, dipole correction) then relaxed it for up to 12 steps, towards 0.12 eV/Å. Atoms tagged 0 stayed where the potentials put them, and those tagged 2 moved as one body. The undoped stacks' and crystalline oxides' values were calculated beforehand in the DFT code, with the same PAW files. A threshold shift is the vacuum step of a blank, which is the same stack with a layer of HfO₂, less this stack's.", "check_against_measurements": "This method missed its check: for six elements, differences between mean shifts were 0.32 V off, where 0.25 was allowed and predicting no change gives 0.44. That supports a large change's direction, and not its size. The other quantities are unchecked. No measured shift was compared for Ge. No measured shift was compared for Mo.", "limits": "There is no silicon channel, gate metal or fixed charge, and the layer was put at the interface by hand. The potentials have no explicit long-range electrostatics. PET-MAD's energies favour large dipoles more than r²SCAN's do, so it probably exaggerates differences between layers. The slab's free faces can set its gap. The melt's height is fixed by an assumed volume for each oxide, which the added thickness mostly repeats.", "note": "This is one small glass. Its step scatters from glass to glass by 0.6 to 1.2 V, depending on the layer, so only the mean of many is a prediction. A state's shares are as the DFT code divides it among the atoms, and another division would give other shares.", "zero_of_the_shifts": "The blank only adds HfO₂ to HfO₂, which should shift nothing, yet its vacuum step lies 0.26 ± 0.05 V from that of the stack with no layer, for an unknown cause. So the zero of these shifts is unsure by about that much, and those from the blank were mostly more negative than the measured ones. This layer's mean shift is negative from the blank and positive from the stack with no layer, so the calculation doesn't show which way it moves a threshold.", "threshold_shift_of_all_cells_V": {"mean": -0.179, "standard_error": 0.084, "cells": 123, "mean_from_the_stack_with_no_layer": 0.086}, "left_out_of_the_mean_because": "the gap was under 0.2 eV", "r2SCAN": {"vacuum_step_hafnia_less_silica_eV": -2.938, "slab_gap_eV": 0.153, "highest_filled_state_shares": {"Si": 0.01, "O": 0.94, "Hf": 0.0, "Mo": 0.0, "Ge": 0.05}, "lowest_empty_state_shares": {"Si": 0.0, "O": 0.36, "Hf": 0.04, "Mo": 0.6, "Ge": 0.0}, "threshold_shift_V": 1.072, "largest_force_left_eV_per_angstrom": 0.059, "dopants": {"Ge": {"effective_coordination_number": 3.73, "oxygen_bond_angstrom": 1.746, "share_of_its_oxygens_on_Si": 0.38, "share_of_its_oxygens_on_Hf": 0.25}, "Mo": {"effective_coordination_number": 4.15, "oxygen_bond_angstrom": 1.799, "share_of_its_oxygens_on_Si": 0.21, "share_of_its_oxygens_on_Hf": 0.5}}, "Si_O_Si_bridges": 40, "oxygens_on_one_Si": 17, "O_O_bonds": 0}, "structure_from_the_learned_potentials": {"cell_angstrom": [10.5, 10.5, 30.0], "elements": "Si O O O O Si O Si O O O O O O O O Si O O O O Si Si O Si Si Si Si O O O O O O O O O Si O O O Si Si O O O Si O Si Si Si Si O O Si O O O O O O O Si Si O O Si Si O Si O O O O O O O Hf O O O O O O Hf Hf Hf Hf Hf Hf Hf O O Hf Hf Hf Hf Hf Hf Hf Hf Hf Hf O O O O O Hf O O O Hf O O Hf O O O O O O O O O O O O O Hf O O Hf O O O O O Hf O O O O O O O O Mo O Mo Ge Ge O Mo O O Mo O O Mo O O O Mo O O O O O O O O O O", "tags": "000001100110010111111111100010001000000110111110011101001001010011111110221112121112121112222121111112212212211121221112221222122211222211122112111111111111111111111111111111", "positions_angstrom": [[9.438, 1.567, 7.19], [3.667, 6.087, 7.349], [10.252, 8.343, 5.569], [7.912, 2.169, 7.343], [0.241, 3.894, 8.471], [2.034, 0.714, 10.966], [6.294, 8.446, 14.328], [0.986, 3.529, 7.098], [6.335, 0.138, 7.104], [1.763, 9.869, 11.859], [2.709, 2.653, 14.685], [3.45, 8.221, 8.873], [4.907, 9.695, 5.212], [2.603, 1.692, 12.266], [9.073, 8.654, 8.069], [0.383, 3.04, 13.026], [7.718, 2.414, 12.04], [0.784, 1.766, 10.702], [0.227, 5.049, 10.922], [5.61, 3.153, 14.963], [3.796, 0.85, 10.473], [6.229, 7.852, 10.397], [5.799, 3.174, 18.965], [3.376, 5.12, 16.417], [9.935, 4.796, 9.528], [6.342, 1.71, 7.459], [2.511, 9.424, 8.282], [1.383, 8.343, 5.773], [7.724, 2.035, 16.264], [2.467, 2.821, 7.22], [5.47, 8.047, 7.153], [5.261, 2.635, 6.643], [8.089, 3.971, 12.24], [9.355, 0.16, 6.409], [1.267, 4.969, 6.424], [10.402, 2.577, 6.334], [9.43, 6.233, 8.809], [3.481, 10.419, 5.624], [10.253, 1.352, 8.584], [1.909, 10.343, 9.445], [5.729, 7.51, 11.902], [2.72, 5.62, 6.103], [0.582, 4.599, 12.454], [8.725, 1.436, 11.183], [5.933, 1.586, 9.028], [5.882, 9.441, 10.001], [8.676, 0.745, 16.543], [7.583, 8.795, 5.824], [6.082, 9.27, 6.289], [8.436, 4.995, 13.453], [2.054, 2.863, 13.217], [9.211, 7.749, 9.39], [2.229, 6.995, 5.339], [2.575, 0.444, 16.381], [9.071, 9.065, 6.48], [2.196, 9.582, 5.054], [7.508, 1.861, 13.627], [1.453, 8.596, 7.379], [3.56, 4.339, 5.436], [10.402, 8.319, 10.286], [3.37, 10.364, 7.265], [7.832, 7.726, 10.258], [4.518, 7.212, 8.162], [3.714, 2.834, 6.123], [8.864, 3.614, 21.293], [9.017, 3.462, 9.901], [7.175, 2.874, 14.986], [6.125, 7.14, 13.421], [2.348, 6.965, 11.321], [9.835, 2.002, 10.059], [2.195, 4.49, 12.76], [3.457, 1.497, 5.193], [0.219, 9.834, 22.919], [3.723, 2.06, 23.128], [3.86, 6.106, 19.272], [3.423, 0.548, 18.918], [8.373, 10.406, 17.853], [7.222, 0.588, 24.508], [2.179, 3.496, 21.261], [7.218, 9.834, 22.921], [1.745, 5.912, 21.156], [8.376, 10.274, 15.244], [8.99, 5.651, 16.758], [5.47, 6.995, 24.939], [7.571, 5.33, 20.705], [3.721, 0.587, 24.507], [6.934, 0.699, 20.936], [0.404, 0.126, 20.805], [2.449, 9.43, 17.865], [1.97, 8.426, 23.404], [8.97, 3.179, 23.424], [8.968, 4.553, 24.893], [1.971, 1.738, 24.943], [6.569, 10.358, 14.164], [5.47, 8.425, 23.404], [8.413, 9.081, 19.327], [5.375, 7.384, 19.632], [2.522, 2.158, 19.623], [4.175, 2.1, 15.96], [3.7, 5.041, 20.847], [3.838, 9.971, 20.759], [7.219, 5.845, 24.518], [3.719, 5.845, 24.518], [5.078, 8.388, 21.344], [8.969, 6.994, 24.939], [5.468, 9.799, 24.871], [0.223, 8.095, 12.93], [1.968, 4.553, 24.893], [5.471, 3.177, 23.425], [0.94, 10.015, 19.047], [1.103, 6.284, 16.605], [4.388, 3.336, 19.936], [0.22, 5.844, 24.517], [7.441, 7.172, 19.819], [3.718, 4.585, 22.939], [0.221, 0.588, 24.507], [2.28, 0.785, 21.193], [5.209, 0.511, 15.354], [2.578, 2.883, 17.609], [0.219, 4.586, 22.937], [5.47, 4.553, 24.892], [7.22, 4.587, 22.938], [1.876, 8.604, 21.275], [0.22, 2.063, 23.128], [8.973, 9.798, 24.872], [1.969, 6.994, 24.937], [5.062, 0.869, 21.37], [3.72, 7.308, 23.122], [0.219, 7.308, 23.12], [8.97, 8.424, 23.404], [9.794, 8.473, 20.869], [6.767, 2.081, 19.626], [1.972, 3.177, 23.424], [8.971, 1.737, 24.946], [7.22, 7.308, 23.121], [7.222, 2.063, 23.129], [8.888, 0.228, 20.612], [9.992, 5.445, 13.367], [0.232, 4.099, 20.741], [5.473, 1.737, 24.946], [1.971, 9.8, 24.872], [5.596, 5.755, 21.154], [6.566, 9.644, 19.749], [3.715, 9.833, 22.919], [4.983, 6.352, 14.352], [8.08, 4.188, 14.803], [5.704, 0.021, 12.319], [5.504, 0.682, 10.635], [0.846, 9.034, 16.425], [9.945, 7.015, 16.595], [0.938, 0.185, 15.807], [1.309, 8.244, 11.368], [0.476, 2.132, 19.976], [4.386, 6.577, 16.098], [7.476, 6.275, 13.344], [9.2, 7.766, 15.055], [0.732, 7.271, 20.469], [0.48, 3.779, 16.089], [10.238, 1.231, 16.51], [9.677, 9.13, 13.877], [1.368, 7.473, 18.912], [0.361, 0.037, 14.126], [6.243, 2.275, 11.382], [1.612, 4.401, 17.131], [3.406, 7.983, 16.341], [5.509, 6.795, 9.379], [9.759, 5.931, 20.46], [5.631, 6.79, 17.291], [0.915, 4.527, 18.79], [3.922, 8.693, 19.046], [5.22, 2.791, 17.548], [6.74, 4.508, 19.143], [9.432, 7.88, 18.04], [8.404, 9.521, 12.8]]}, "structure_after_r2SCAN": {"cell_angstrom": [10.5, 10.5, 30.0], "elements": "Si O O O O Si O Si O O O O O O O O Si O O O O Si Si O Si Si Si Si O O O O O O O O O Si O O O Si Si O O O Si O Si Si Si Si O O Si O O O O O O O Si Si O O Si Si O Si O O O O O O O Hf O O O O O O Hf Hf Hf Hf Hf Hf Hf O O Hf Hf Hf Hf Hf Hf Hf Hf Hf Hf O O O O O Hf O O O Hf O O Hf O O O O O O O O O O O O O Hf O O Hf O O O O O Hf O O O O O O O O Mo O Mo Ge Ge O Mo O O Mo O O Mo O O O Mo O O O O O O O O O O", "tags": "000001100110010111111111100010001000000110111110011101001001010011111110221112121112121112222121111112212212211121221112221222122211222211122112111111111111111111111111111111", "positions_angstrom": [[9.438, 1.567, 7.19], [3.667, 6.087, 7.349], [10.252, 8.343, 5.569], [7.912, 2.169, 7.343], [0.241, 3.894, 8.471], [2.048, 0.761, 10.96], [6.266, 8.472, 14.346], [0.986, 3.529, 7.098], [6.335, 0.138, 7.104], [1.662, 9.958, 11.873], [2.674, 2.736, 14.691], [3.45, 8.221, 8.873], [4.907, 9.695, 5.212], [2.615, 1.722, 12.294], [9.073, 8.654, 8.069], [0.378, 3.086, 13.006], [7.777, 2.425, 12.029], [0.877, 1.884, 10.634], [0.233, 5.088, 10.906], [5.604, 3.195, 14.943], [3.779, 0.886, 10.458], [6.236, 7.866, 10.392], [5.75, 3.232, 18.932], [3.367, 5.18, 16.427], [9.938, 4.811, 9.516], [6.342, 1.71, 7.459], [2.511, 9.424, 8.282], [1.383, 8.343, 5.773], [7.703, 2.088, 16.26], [2.467, 2.821, 7.22], [5.47, 8.047, 7.153], [5.261, 2.635, 6.643], [8.098, 3.993, 12.242], [9.355, 0.16, 6.409], [1.267, 4.969, 6.424], [10.402, 2.577, 6.334], [9.43, 6.233, 8.809], [3.481, 10.419, 5.624], [10.253, 1.352, 8.584], [1.911, 10.32, 9.463], [5.742, 7.542, 11.905], [2.72, 5.62, 6.103], [0.591, 4.651, 12.434], [8.836, 1.466, 11.221], [5.918, 1.582, 9.024], [5.888, 9.459, 10.027], [8.62, 0.775, 16.532], [7.583, 8.795, 5.824], [6.082, 9.27, 6.289], [8.443, 5.027, 13.442], [2.043, 2.91, 13.201], [9.213, 7.749, 9.383], [2.229, 6.995, 5.339], [2.526, 0.485, 16.352], [9.071, 9.065, 6.48], [2.196, 9.582, 5.054], [7.506, 1.884, 13.623], [1.453, 8.596, 7.379], [3.56, 4.339, 5.436], [10.407, 8.318, 10.272], [3.37, 10.364, 7.265], [7.837, 7.732, 10.257], [4.518, 7.212, 8.162], [3.714, 2.834, 6.123], [8.813, 3.631, 21.26], [9.029, 3.48, 9.91], [7.174, 2.908, 14.96], [6.129, 7.172, 13.421], [2.358, 7.07, 11.5], [9.89, 2.043, 10.049], [2.199, 4.524, 12.741], [3.457, 1.497, 5.193], [0.179, 9.857, 22.879], [3.683, 2.083, 23.087], [3.804, 6.133, 19.252], [3.415, 0.586, 18.889], [8.289, 10.451, 17.851], [7.182, 0.611, 24.468], [2.124, 3.531, 21.224], [7.178, 9.857, 22.88], [1.724, 5.972, 21.163], [8.311, 10.3, 15.248], [8.942, 5.72, 16.745], [5.43, 7.018, 24.898], [7.516, 5.361, 20.662], [3.681, 0.609, 24.466], [6.944, 0.775, 20.914], [0.407, 0.122, 20.772], [2.44, 9.462, 17.814], [1.93, 8.448, 23.363], [8.931, 3.201, 23.383], [8.928, 4.575, 24.852], [1.931, 1.761, 24.903], [6.503, 10.393, 14.137], [5.43, 8.448, 23.363], [8.367, 9.116, 19.303], [5.323, 7.397, 19.574], [2.488, 2.193, 19.557], [4.158, 2.146, 15.916], [3.656, 5.068, 20.823], [3.857, 10.027, 20.718], [7.179, 5.868, 24.478], [3.68, 5.868, 24.477], [5.042, 8.404, 21.305], [8.929, 7.017, 24.898], [5.429, 9.822, 24.83], [0.097, 8.168, 12.9], [1.928, 4.575, 24.852], [5.431, 3.2, 23.384], [0.932, 10.037, 19.014], [1.064, 6.305, 16.57], [4.34, 3.371, 19.905], [0.18, 5.867, 24.476], [7.396, 7.204, 19.793], [3.678, 4.608, 22.898], [0.181, 0.611, 24.466], [2.268, 0.823, 21.143], [5.174, 0.545, 15.368], [2.557, 2.926, 17.568], [0.179, 4.609, 22.896], [5.43, 4.576, 24.852], [7.18, 4.61, 22.897], [1.815, 8.65, 21.24], [0.18, 2.086, 23.088], [8.933, 9.82, 24.831], [1.929, 7.017, 24.896], [5.077, 0.895, 21.4], [3.68, 7.331, 23.081], [0.179, 7.331, 23.08], [8.93, 8.447, 23.363], [9.75, 8.486, 20.852], [6.731, 2.182, 19.642], [1.932, 3.2, 23.383], [8.931, 1.76, 24.905], [7.18, 7.331, 23.08], [7.182, 2.086, 23.089], [8.882, 0.25, 20.594], [9.998, 5.487, 13.355], [0.178, 4.099, 20.686], [5.433, 1.76, 24.905], [1.931, 9.822, 24.831], [5.552, 5.766, 21.14], [6.534, 9.717, 19.759], [3.675, 9.856, 22.878], [4.988, 6.359, 14.344], [8.081, 4.221, 14.794], [5.629, 0.075, 12.34], [5.492, 0.696, 10.622], [0.838, 9.046, 16.419], [9.91, 7.072, 16.568], [0.887, 0.197, 15.789], [1.304, 8.316, 11.357], [0.446, 2.158, 19.934], [4.378, 6.625, 16.069], [7.487, 6.315, 13.354], [9.17, 7.841, 15.065], [0.684, 7.276, 20.435], [0.422, 3.792, 16.095], [10.194, 1.217, 16.54], [9.588, 9.213, 13.837], [1.372, 7.469, 18.898], [0.291, 0.1, 14.126], [6.331, 2.252, 11.336], [1.576, 4.44, 17.092], [3.39, 8.03, 16.283], [5.509, 6.807, 9.387], [9.72, 5.942, 20.394], [5.603, 6.858, 17.287], [0.91, 4.556, 18.768], [3.911, 8.729, 18.999], [5.188, 2.804, 17.528], [6.66, 4.589, 19.088], [9.438, 7.926, 18.044], [8.307, 9.621, 12.769]]}, "run_times": ["melt and quench of 2 cells with the learned potential PET-MAD, 64 runs (174 atoms): 3,781 to 7,024 s each on 4 vCPUs (AMD EPYC, Intel Xeon).", "r²SCAN relaxation, 128 runs (174 atoms): 132 to 1,080 s each on 16 vCPUs (AMD EPYC, Intel Xeon).", "HSE06 single point, 3 runs (174 atoms): 662 to 1,084 s each on 16 vCPUs (AMD EPYC, Intel Xeon)."]}